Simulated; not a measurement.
{"formula": "LaPd2Al3", "space_group": "P6/mmm", "property": "electric field gradients and quadrupole couplings", "method": {"name": "r²SCAN", "program": "dft", "known_error": "In our tests on 74 crystals, 83 quadrupole couplings of various elements lay typically 10% from the measured ones, and within 25% four times in five, though small ones can be far off."}, "notes": ["The gradients are for atoms at rest. Vzz is the tensor's principal value of largest size. A coupling is the size of eQVzz/h, for the isotope's tabulated quadrupole moment Q (Stone, IAEA, INDC(NDS)-0833, 2021)."], "caution": "Some of these results are doubtful; see the notes after them.", "values": {"sites": {"La": {"Vzz_1e21_V_per_m2": 9.9, "asymmetry": 0.0, "isotope": "139La", "quadrupole_coupling_size_MHz": 49.3, "highest_NQR_line_MHz": 10.6}, "Pd": {"Vzz_1e21_V_per_m2": null}, "Al": {"Vzz_1e21_V_per_m2": -1.61, "asymmetry": 0.08, "Vzz_axis": "along c", "isotope": "27Al", "quadrupole_coupling_size_MHz": 5.69, "highest_NQR_line_MHz": 1.71}}}, "structure": {"cell": {"a": 5.499, "c": 4.258}, "sites": [["La", "1a", 0, 0, 0], ["Pd", "2c", "1/3", "2/3", 0], ["Al", "3g", 0.5, 0, 0.5]], "relaxed_in": "r²SCAN", "starting_structure": "a measured one from the Crystallography Open Database"}, "ground_state": {"method": "r²SCAN", "program": "dft", "energy_above_hull_meV_per_atom": 0, "magnetic_order": "none"}, "notes_on_the_results": {"notes": ["In 10²¹ V/m², Vzz comes out as −3.4 (asymmetry 0.00) at Pd. That isn't given as a value, since it's what is left of large parts that cancel, on which our codes have disagreed.", "By Löwdin's projections, Al's p orbital along the axis of Vzz holds 0.86 electrons, and the two across it 0.73 each on average. These counts move charge from anions to cations, so they compare only between sites with like neighbours, and to about 0.03 electron. So small an imbalance says little about the gradient.", "At La, a coarser mesh of k-points may change the gradient by up to a quarter, or by 0.04 × 10²¹ V/m² where it is small.", "The remaining notes are on the crystal's structure and ground state.", "Learned potentials relaxed some other structures of this formula and put them higher, and DFT didn't calculate them, so one may still be lower."]}, "run_times": {"this_property": ["r²SCAN single point with electric field gradients, 2 runs (6 atoms): 6 s (2,160 k-points) and 12 s (4,275 k-points) on 4 vCPUs (AMD EPYC).", "r²SCAN single point (6 atoms, 972 k-points): 6 s on 4 vCPUs (AMD EPYC).", "Together these used 96 vCPU-seconds."]}}